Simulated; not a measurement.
{"formula": "Nb3Rh2Pt3", "space_group": "Pmmm", "property": "electric field gradients and quadrupole couplings", "method": {"name": "r²SCAN", "program": "dft", "known_error": "These runs use's own PAW data, which differ from the ground state's."}, "notes": ["The gradients are for atoms at rest. Vzz is the tensor's principal value of largest size. A coupling is the size of eQVzz/h, for the isotope's tabulated quadrupole moment Q (Stone, IAEA, INDC(NDS)-0833, 2021). A site's number counts its element's sites in the structure's order.", "Spin–orbit coupling is left out, which can move the gradients at and beside Pt. In our tests it moved some heavy elements' by next to nothing, and Bi's in Bi₂Se₃ by over half."], "caution": "Some of these results are doubtful; see the notes after them.", "values": {"sites": {"Nb1": {"Vzz_1e21_V_per_m2": -0.91, "asymmetry": 0.28, "isotope": "93Nb", "quadrupole_coupling_size_MHz": 7.06, "highest_NQR_line_MHz": 1.17}, "Nb2": {"Vzz_1e21_V_per_m2": -0.97, "asymmetry": 0.08, "isotope": "93Nb", "quadrupole_coupling_size_MHz": 7.47, "highest_NQR_line_MHz": 1.24}, "Rh": {"Vzz_1e21_V_per_m2": -2.94, "asymmetry": 0.9}, "Pt1": {"Vzz_1e21_V_per_m2": 4.58, "asymmetry": 0.9, "Vzz_axis": "along c"}, "Pt2": {"Vzz_1e21_V_per_m2": -6.51, "asymmetry": 0.99}, "Pt3": {"Vzz_1e21_V_per_m2": -4.4, "asymmetry": 0.66, "Vzz_axis": "along a"}}}, "structure": {"cell": {"a": 3.912, "b": 3.961, "c": 8.035}, "sites": [["Nb", "1a", 0, 0, 0], ["Nb", "2s", 0.5, 0, 0.2514], ["Rh", "2r", 0, 0.5, 0.2519], ["Pt", "1c", 0, 0, 0.5], ["Pt", "1f", 0.5, 0.5, 0], ["Pt", "1h", 0.5, 0.5, 0.5]], "relaxed_in": "r²SCAN", "starting_structure": "a calculated one from the Alexandria database"}, "ground_state": {"method": "r²SCAN", "program": "dft", "energy_above_hull_meV_per_atom": 60, "magnetic_order": "none"}, "notes_on_the_results": {"notes": ["By Löwdin's projections in the DFT code, Pt1's d orbitals hold 8.89 electrons, and dxy + dx²−y² − (dxz + dyz)/2 − dz² is +0.03, with z along the axis of Vzz; Pt2's d orbitals hold 8.79 electrons, and dxy + dx²−y² − (dxz + dyz)/2 − dz² is +0.05, with z along the axis of Vzz; Pt3's d orbitals hold 8.90 electrons, and dxy + dx²−y² − (dxz + dyz)/2 − dz² is −0.01, with z along the axis of Vzz. These counts move charge from anions to cations, so they compare only between sites with like neighbours, and to about 0.03 electron. A positive imbalance makes Vzz more positive, but uneven p orbitals, which aren't counted, often outweigh it.", "The gradient at Pt1, Pt2 and Pt3 is what is left of large parts that cancel.", "At Nb1, Nb2 and Rh, a coarser mesh of k-points may change the gradient by up to a quarter, or by 0.04 × 10²¹ V/m² where it is small.", "We haven't compared a gradient at Pt1, Pt2 and Pt3 with measurement, so the known error doesn't cover it.", "Where the asymmetry is near 1, Vzz's sign and axis say little."]}, "run_times": {"this_property": ["r²SCAN single point with electric field gradients (8 atoms, 3,150 k-points): 98 s on 4 vCPUs (Intel Xeon).", "r²SCAN single point with electric field gradients on a coarser k-mesh as a check (8 atoms, 1,408 k-points): 1.7 min on 4 vCPUs (Intel Xeon).", "r²SCAN single point (8 atoms, 700 k-points): 63 s on 4 vCPUs (Intel Xeon).", "Together these used 17 vCPU-minutes."]}}